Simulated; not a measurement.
{"formula": "LaB6", "space_group": "Pm-3m", "property": "relaxed structure and ground state", "method": {"name": "optB88-vdW", "program": "VASP 6.6.1", "in_general": "The crystal is relaxed with density functional theory in VASP, a plane-wave PAW code, using optB88-vdW, a nonlocal van der Waals functional, with spin. DFT starts from a learned potential's guess (PET-MAD or PET-OMat) where that lies near the starting structure, and from the starting structure too where the guess goes far. A few collinear magnetic orders are tried wherever a moment survives, and the relaxation keeps the starting symmetry unless such an order lowers it. All this is at 0 K, for perfectly ordered crystals, without zero-point energy, spin–orbit coupling or a Hubbard U. VASP gives the energies, forces and stresses, and our own optimiser moves the atoms and the cell, with the stress corrected for the finite cutoff."}, "values": {"volume_Å3_per_atom": 10.25, "density_g_per_cm3": 4.72, "formation_energy_eV_per_atom": -0.582, "band_gap_eV": 0.0, "magnetic_order": "none"}, "structure": {"cell": {"a": 4.155}, "sites": [["La", "1a", 0, 0, 0], ["B", "6f", 0.1995, 0.5, 0.5]], "relaxed_in": "optB88-vdW", "starting_structure": "a measured one from the Crystallography Open Database", "before_relaxation": {"space_group": "Pm-3m", "cell": {"a": 4.157}, "sites": [["La", "1a", 0, 0, 0], ["B", "6f", 0.1985, 0.5, 0.5]]}}, "measured": ["Measured at an unlisted temperature: a = 4.157 Å (source paper unknown; COD 2104747). The relaxed volume is 0.1% smaller. In the measured cell, the relaxed fractional coordinates put every atom within 0.01 Å of its measured place."], "notes_on_the_results": {"notes": ["Relaxed LaB₆: space group Pm-3m, 7 atoms in the primitive cell, 10.25 Å³ per atom, 4.72 g/cm³", "Neighbours: La has 24 B at 3.05 Å. B has 5 B (1 at 1.66 and 4 at 1.77 Å) and 4 La at 3.05 Å.", "Formation energy: −0.582 eV per atom, from double hcp La (space group P6_3/mmc) and α-rhombohedral B (space group R-3m).", "Magnetism: no moments survive from a start with parallel spins.", "Band gap (optB88-vdW): none, so it is a metal. The density of states at the Fermi level, averaged over about 0.1 eV, is 0.13 per eV per atom."]}, "run_times": {"this_calculation": ["VASP, optB88-vdW single point, 2 runs (7 atoms): 29 s (54 k-points, spin-polarised, light settings) and 31 s (686 k-points) on 16 vCPUs.", "The learned potential PET-OMat, finite-difference Hessian to precondition DFT's relaxation (7 atoms): 14 s on 4 vCPUs (AMD EPYC).", "VASP, optB88-vdW relaxation (7 atoms, 256 k-points, 4 steps): 49 s on 16 vCPUs (Intel Xeon).", "VASP, optB88-vdW single point with band energies (7 atoms, 686 k-points, bands at 78 k-points): 45 s on 16 vCPUs (AMD EPYC).", "Together these used 42 vCPU-minutes."]}}